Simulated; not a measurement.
{"step": "Ti(N(CH3)2)3(Cp)* → Ti(cyclo[CCHCHCHCH])(N(CH3)2)3* + H*", "abbreviations": {"Cp": "cyclopentadienyl, C5H5"}, "face": "C54-TiSi₂(111)", "about": "Part of a network of reactions for the thermal atomic layer deposition of TiSi2 on itself. The slab was cut from the crystal at rev-vdW-DF2's lattice (a = 4.805, b = 8.267, c = 8.541 Å), and is 6.9 Å thick, with its lowest 42% of atoms held and Si outermost. In rev-vdW-DF2 it had the lowest surface energy of 26 endings of 9 low-index faces that aren't polar, each in its smallest cell, at chemical potentials midway between those of the film's equilibria with its two neighbouring solids. In rev-vdW-DF2's tests of this slab with Cl, CO and an adatom, a finer k-mesh than the energies' moved an energy of adsorption by up to 0.01 eV (1.1%), a wider cell (where the site was the same) by 0.006 eV (0.5%), and more held layers by 0.04 eV (3.5%), where the percentages are of those energies' mean size. The film is taken to be this form of the crystal, though it may grow in another, or be amorphous.", "method": "Plane-wave PAW DFT in our DFT code. rev-vdW-DF2 made the structures and vibrations, from starts that learned potentials proposed, and r²SCAN+rVV10, optB88-vdW and RPBE are single points on those structures. optB88-vdW is close kin to rev-vdW-DF2, so their agreement shows little, and RPBE has no dispersion, so it binds large fragments too weakly. A star marks what is adsorbed. Each fragment is alone in its cell on a clean face, where a film that grows is crowded and rough. Energies are electronic, with no zero-point energy unless they say so. The slab is Ti32Si64, with its lowest 40 atoms held, in a cell of 1.82 nm² by 27.5 Å, with a dipole correction. Its k-mesh is 2×2 shifted for structures and 2×2 shifted for energies, which are extrapolated from a Gaussian smearing of 0.2 eV. Each energy had a search for lower electronic states. rev-vdW-DF2's also tested for a magnet, and the other methods have spin only where it found one. Wavenumbers are with the slab held still, so by the reduced mass the stretch of a bond to one of its atoms is too low, by up to about half where that atom is much the lighter. Reactants and products are each at their lowest found, and apart, from runs that aren't among those timed here. For a metal complex that any cycle doses, a whole silane, H2, O2, O3 and N2O, that is only among the forms in which it lands from the gas. Free molecules and solids were relaxed in rev-vdW-DF2 too, in cells and meshes of their own, and each method has one cutoff for them and the slab. Atoms count as bonded within 1.22 times the sum of their covalent radii plus 0.1 Å, and hollows of different stacking aren't told apart.", "search": "The learned potential PET-MAD began 18 scans and 40 guesses with the bonds half made, and refined the lowest, which it also tried at 24 other places. Another learned potential climbed from 32 copies of the lowest tops. A second search began from a low pose of Ti(N(CH3)2)3(Cp)* that DFT had relaxed. DFT tried 3 of the lowest paths, and a lower one may exist. Moves between sites and conformers are taken to be faster than the step. One calculator jumped between all these structures, which is the likely cause of any warning on its trajectory's energy.", "known_errors": ["Against 15 barriers of small molecules on Ru, Rh, Ir and NiAl, derived from measurements (three are those of functionals that match molecular beams, one of them RPBE), the mean absolute error was 0.41 eV (46% of the mean size) in rev-vdW-DF2, 0.50 (55%) in r²SCAN+rVV10, 0.35 (39%) in optB88-vdW and 0.16 (18%) in RPBE. On average rev-vdW-DF2 put the 7 from the gas 0.56 eV (77%) too low, the 5 splittings on the surface 0.29 eV (31%) too low and the 3 recombinations 0.28 eV (22%) too high. In rev-vdW-DF2, 29 differences between them of over 0.2 eV (0.87 on average) were 58% off, and 86% had the right sign. So rev-vdW-DF2 missed our pass mark (0.2 eV and 25%, with differences under 50% off and 85% right in sign). RPBE met it. Trends between faces are barely tested. No measured case had a halogen, a precursor or a large ligand, or was on Mo or a silicide.", "In all 26 whole reactions that were checked against tabulated enthalpies (of metal halides, carbonyls and RuO₄), all four methods put the way from the gaseous precursor to the film too far uphill, by a mean 1.6 to 1.9 eV a molecule (47% to 57% of the mean size). Their spread doesn't show this error, and how it's shared among the steps is unknown.", "A random 162 steps were searched again on PET-MAD alone, about three times as hard and from another seed. In rev-vdW-DF2 its top was over 0.1 eV lower (about 14% of a typical barrier) in 24, and that much higher in 11. Only 10 of the lower ones were converged saddles that lead to the products, and those were at most 0.5 eV lower.", "As a test of the program alone, VASP made r²SCAN+rVV10 single points on the same structures for 1099 steps of smaller fragments without spin. Its barriers differed from our DFT code's by a mean 0.004 eV (0.6% of their mean size), and by at most 0.03."], "outcome": "The top is a saddle that was converged on DFT's forces, with a negative curvature along its mode. DFT relaxations from its two sides gave the structures before and after it. Those could stop at 0.05 eV/Å, so either may be a shelf and no true minimum.", "top_above_the_reactants_eV": {"rev-vdW-DF2": 1.04, "r²SCAN+rVV10": 1.11, "optB88-vdW": 1.17, "RPBE": 1.35, "range": "0.31 eV, 27% of their mean size (0.13 eV without RPBE)"}, "top_above_the_free_molecule_eV": {"rev-vdW-DF2": -0.19, "r²SCAN+rVV10": -0.25, "optB88-vdW": -0.21, "RPBE": 1.83, "range": "2.08 eV, 335% of their mean size (0.06 eV without RPBE)", "signs": "differ, but only by RPBE's"}, "reaction_energy_eV": {"rev-vdW-DF2": -0.01, "r²SCAN+rVV10": 0.04, "optB88-vdW": 0.07, "RPBE": 0.4, "range": "0.41 eV, 315% of their mean size (0.08 eV without RPBE)", "signs": "too near zero to tell"}, "rates": {"about": "By transition-state theory, at kT/h over the highest in free energy of the top and the two sides, with no tunnelling, diffusion or count of equivalent paths. Where two fragments meet, a constant is per site, and is to be multiplied by both coverages. The adsorbate's atoms vibrate harmonically on a rigid slab, with imaginary modes and those under 50 cm⁻¹ raised to that, which understates the entropy of what is loosely bound.", "°C": [200, 300, 400], "forward": {"rev-vdW-DF2_zero_point_change_to_the_top_eV": -0.16, "rev-vdW-DF2_prefactor_over_the_top_at_300_°C_per_s": "2.3e+12", "log10_rate_constant_per_s": {"rev-vdW-DF2": [2.9, 4.6, 5.8], "r²SCAN+rVV10": [2.2, 4.0, 5.3], "optB88-vdW": [1.5, 3.5, 4.8], "RPBE": [-0.4, 1.9, 3.5], "range": [3.3, 2.7, 2.3], "range_without_RPBE": [1.4, 1.1, 1.0]}}, "backward": {"rev-vdW-DF2_zero_point_change_to_the_top_eV": -0.05, "rev-vdW-DF2_prefactor_over_the_top_at_300_°C_per_s": "1.1e+13", "log10_rate_constant_per_s": {"rev-vdW-DF2": [2.3, 4.2, 5.6], "r²SCAN+rVV10": [2.1, 4.1, 5.4], "optB88-vdW": [1.8, 3.8, 5.2], "RPBE": [3.4, 5.1, 6.4], "range": [1.6, 1.3, 1.2], "range_without_RPBE": [0.5, 0.4, 0.4]}}, "from_the_gas": {"about": "Of an ideal gas that is trapped at every collision, and then either leaves or takes this step, on 15 sites a nm².", "collisions_per_site_and_s_at_10_Pa": [5200.0, 4700.0, 4300.0], "log10_chance_per_collision": {"rev-vdW-DF2": [-5.4, -5.8, -6.0], "r²SCAN+rVV10": [-4.8, -5.2, -5.5], "optB88-vdW": [-5.2, -5.6, -5.8], "RPBE": [-27.0, -23.6, -21.1], "range": [22.2, 18.4, 15.6], "range_without_RPBE": [0.6, 0.6, 0.5]}}}, "in_rev-vdW-DF2": {"apart": {"Ti(N(CH3)2)3(Cp)*": "N to 1 Si", "Ti(cyclo[CCHCHCHCH])(N(CH3)2)3*": "Ti to 1 Si; N to 1 Si; C to 1 Si and 1 Ti", "H*": "H to 1 Si and 1 Ti"}, "along_the_path": {"before": {"eV_against_the_top_on_the_structures_mesh": -0.99, "parting_C35–H36_Å": 1.09, "bonded": "N to 1 Si"}, "top": {"eV_against_the_top_on_the_structures_mesh": 0.0, "parting_C35–H36_Å": 1.56, "bonded": "N to 1 Si; C to 1 Si and 1 Ti; H to 1 Si and 1 Ti"}, "after": {"eV_against_the_top_on_the_structures_mesh": -0.58, "parting_C35–H36_Å": 3.02, "bonded": "N to 1 Si; C to 1 Si and 1 Ti; H to 1 Si and 1 Ti"}}, "at_the_top": {"bonds_to_the_slab_Å": {"N24–Si(s)": [1.97], "C35–Si(s)": [2.17], "C35–Ti(s)": [2.41], "H36–Ti(s)": [1.76], "H36–Si(s)": [1.86]}, "own_bonds_Å": {"Ti1–N6": 1.91, "C2–N6": 1.45, "N6–C7": 1.47, "Ti1–N15": 1.93, "C11–N15": 1.46, "N15–C16": 1.45, "Ti1–N24": 2.2, "C20–N24": 1.49, "N24–C25": 1.49, "Ti1–C29": 2.33, "Ti1–C31": 2.37, "C29–C31": 1.42, "Ti1–C33": 2.45, "C31–C33": 1.41, "Ti1–C35": 2.58, "C33–C35": 1.45, "Ti1–C37": 2.41, "C29–C37": 1.42, "C35–C37": 1.45}, "bader_charge_e": -0.77, "bader_charges_e": {"Ti1": 1.86, "C2": 0.34, "N6": -1.08, "C7": 0.3, "C11": 0.33, "N15": -1.09, "C16": 0.34, "C20": 0.26, "N24": -1.3, "C25": 0.27, "C29": -0.14, "C31": -0.13, "C33": -0.17, "C35": -0.51, "C37": -0.15}, "work_function_eV": {"clean": 4.68, "with_it": 3.29}, "d_band_centre_of_the_bonded_atoms_when_clean_eV": 1.13, "largest_move_of_a_slab_atom_Å": 0.31, "wavenumbers_cm-1": "898i 38 48 50 64 69 95 103 117 144 149 167 177 180 192 194 214 223 224 242 246 254 256 270 299 306 310 340 345 357 375 393 405 450 482 551 566 580 585 660 784 802 803 830 844 863 883 922 943 993 997 1027 1031 1035 1051 1057 1060 1061 1079 1096 1099 1106 1120 1123 1126 1171 1189 1226 1230 1269 1342 1373 1380 1386 1392 1399 1402 1407 1408 1411 1420 1424 1429 1433 1437 1439 1442 1451 1456 1457 1460 1743 2860 2865 2868 2877 2878 2895 2895 2904 2912 2922 2946 2968 3019 3026 3035 3039 3053 3059 3099 3117 3127 3141", "structure_Å": "Ti1 0.00 0.00 3.33; C2 -1.18 2.92 3.20; H3 -0.86 3.55 2.34; H4 -1.29 3.59 4.08; H5 -2.16 2.50 2.96; N6 -0.19 1.89 3.48; C7 1.05 2.53 3.94; H8 1.49 3.15 3.13; H9 0.83 3.20 4.80; H10 1.79 1.80 4.27; C11 0.72 -1.94 5.46; H12 -0.07 -2.26 6.16; H13 0.67 -2.59 4.57; H14 1.69 -2.11 5.95; N15 0.55 -0.53 5.10; C16 0.50 0.28 6.30; H17 0.31 1.33 6.07; H18 -0.31 -0.07 6.98; H19 1.45 0.21 6.87; C20 2.16 -1.85 2.33; H21 1.32 -2.50 2.05; H22 3.01 -2.12 1.67; H23 2.46 -2.04 3.37; N24 1.81 -0.41 2.15; C25 3.01 0.36 2.58; H26 3.90 -0.01 2.03; H27 2.89 1.42 2.35; H28 3.19 0.22 3.66; C29 -2.33 -0.10 3.32; H30 -2.85 0.58 4.00; C31 -1.88 -1.41 3.63; H32 -1.99 -1.91 4.59; C33 -1.25 -1.93 2.48; H34 -0.82 -2.93 2.39; C35 -1.37 -0.99 1.38; H36 0.05 -0.96 0.75; C37 -1.99 0.17 1.98; H38 -2.23 1.08 1.42; Si(s) 1.60 -0.06 0.22; Ti(s) -0.57 -1.01 -0.89; Si(s) -2.87 -1.64 -0.05"}}, "notes": ["Ti(N(CH3)2)3(Cp)* is taken as it lands from the gas, with no full bond from its Ti to the slab. A form with one may be much lower, and may be the one in which it lands on another face.", "Whatever has over nine atoms other than H is in a wider cell than the rest. Each energy is taken against its own cell's clean slab.", "In RPBE the reactant lies above the free molecule at this structure, so that method's rates here mean little."], "doubts": ["Some of these results are doubtful; see the notes after them."], "notes_on_the_results": {"doubts": ["Ti(cyclo[CCHCHCHCH])(N(CH3)2)3* moves an atom of the slab by 0.86 Å, so it doesn't simply lie on the face as that was cut."]}, "run_times": ["a search for a fragment's poses with the learned potential PET-MAD (134 atoms): 1,696 s on 16 vCPUs (AMD EPYC).", "a search for a step's saddles with the learned potential PET-MAD, 2 runs (134 atoms): 2,616 to 4,578 s each on 16 vCPUs (AMD EPYC).", "rev-vdW-DF2 search for a saddle and its ends in our DFT code, with the learned potential PET-MAD choosing the steps, 4 runs (134 atoms): 1,069 to 6,645 s each on 16 vCPUs (AMD EPYC, Intel Xeon).", "rev-vdW-DF2 relaxation of a slab in our DFT code (96 atoms): 48 s on 16 vCPUs (AMD EPYC).", "rev-vdW-DF2 single point on a slab in our DFT code, with a search for lower electronic states, 3 runs (96 to 134 atoms): 40 to 329 s each on 16 vCPUs (AMD EPYC, Intel Xeon).", "r²SCAN+rVV10 single point on a slab in our DFT code, with a search for lower electronic states, 2 runs (96 to 134 atoms): 133 to 135 s each on 16 vCPUs (AMD EPYC).", "optB88-vdW single point on a slab in our DFT code, with a search for lower electronic states, 2 runs (96 to 134 atoms): 49 to 66 s each on 16 vCPUs (AMD EPYC, Intel Xeon).", "RPBE single point on a slab in our DFT code, with a search for lower electronic states, 2 runs (96 to 134 atoms): 27 to 52 s each on 16 vCPUs (AMD EPYC, Intel Xeon).", "searches for saddles and their ends with a learned potential, and not DFT (134 atoms): 18 s on one shared H100.", "rev-vdW-DF2 relaxation of a held top in our DFT code, with the learned potential PET-MAD choosing the steps (134 atoms): 203 s on 16 vCPUs (Intel Xeon).", "rev-vdW-DF2 force constants of an adsorbate by finite differences in our DFT code, 7 runs (134 atoms): 703 to 2,987 s each on 16 vCPUs (AMD EPYC, Intel Xeon)."]}